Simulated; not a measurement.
{"formula": "Ce3Tl5", "space_group": "Cmcm", "property": "surface energy and work function", "of": {"face": "(1 1 0)", "terminations": ["Ce, with 2 Tl at 0.80 Å beneath it as cut", "2 Tl, with 2 Ce at 0.65 Å beneath it as cut"]}, "method": {"name": "r²SCAN on a slab", "program": "dft", "known_error": "In our r²SCAN tests on four faces of Fe and Ni, work functions were 0.25 to 1.0 eV too low, and Fe's mean surface energy matched measurement; other magnets' are untested."}, "notes": ["The slab was started in the crystal's magnetic order, and no other was tried at the face.", "Its f electrons can settle in other orbitals than the crystal's, which isn't checked directly. In our tests that moved a metal's surface energy by about 0.1 J/m², and made an oxide's far too high.", "The surface stress is rough: in our test on one face of a metal, it went from 0.8 to 1.9 N/m with the mesh and the thickness.", "The moments are sizes, for each element's outermost atoms, however deep those lie. Each is within a sphere whose radius is about 0.4 of its atom's shortest bond, so a change in that bond at the face changes the value by that alone.", "The cut breaks 21.0 Ce–Tl (3.22 to 3.62 Å) and 8.4 Tl–Tl (3.13 to 3.49 Å) bonds per nm², for the two new faces together.", "The slab's two sides differ, so its energy and stress are their means, and any pair of numbers is in the order of the terminations.", "The slab is bare and stoichiometric. A learned potential (PET-OMat) chose its cut and starting positions, from which r²SCAN relaxed it, with its middle held. A reconstruction may have been missed, and no other thickness was tried.", "The values leave out spin–orbit coupling.", "The remaining notes are on the crystal's structure and ground state.", "r²SCAN leaves the 4f electron of trivalent Ce at the Fermi level, which can make an insulator a metal. A partly filled 4f shell has several states in r²SCAN, and a calculation can end in one that is up to 0.1 eV per atom above the lowest.", "r²SCAN can give a metal moments that are too large, or that the real one lacks, and can choose the wrong order."], "caution": "Some of these results are doubtful; see the notes after them.", "values": {"mean_surface_energy_J_per_m2": 0.89, "work_function_eV": [2.84, 3.47], "mean_tensile_surface_stress_averaged_over_directions_N_per_m": 0.5, "outer_atoms_move_out_from_slab_middle_A": [{"Ce": -0.35}, {"Tl": -0.02}], "moment_within_spheres_of_topmost_atoms_μB": [{"Ce": 1.28}, {"Ce": 1.13}], "their_moment_within_spheres_in_the_crystal_μB": [{"Ce": 1.07}, {"Ce": 1.07}]}, "structure": {"cell": {"a": 10.436, "b": 8.433, "c": 10.64}, "sites": [["Ce", "4c", 0, 0.1224, 0.25], ["Ce", "8e", 0.2957, 0, 0], ["Tl", "4c", 0, 0.5055, 0.25], ["Tl", "8f", 0, 0.1973, 0.5464], ["Tl", "8g", 0.2159, 0.7864, 0.25]], "relaxed_in": "r²SCAN", "starting_structure": "a calculated one from the Open Quantum Materials Database", "slab": {"atoms": 32, "thickness_A": 13.1, "surface_cell": {"a": 6.71, "b": 10.64, "gamma": 90.0}}}, "ground_state": {"method": "r²SCAN", "program": "dft", "energy_above_hull_meV_per_atom": 0, "magnetic_order": "antiferromagnetic", "kind_of_order_is_decided_in_this_method": false}, "notes_on_the_results": {"notes": ["Those differ slightly, which adds to the error of any difference between the runs, and can by itself fail a check.", "Another cut of this face gives 0.82 J/m².", "The remaining notes are on the crystal's structure and ground state.", "The magnetic order is undecided, since the lowest states are too close to rank with confidence."]}, "run_times": {"this_property": ["The learned potential PET-OMat, first guess at the structure, which DFT may not use (16 atoms): 8 s on 4 vCPUs (AMD EPYC).", "The learned potential PET-OMat, screening and relaxations of candidate slabs, 3 runs (at most 96 atoms): from 2.0 min (1 face) to 15 min (13 faces) on 16 vCPUs (AMD EPYC), summing to 20 min.", "r²SCAN relaxation in a fixed cell, 6 runs (spin-polarised, cell with vacuum): from 4.5 min (16 atoms, 36 k-points, 7 steps) to 15 min (16 atoms, 36 k-points, 11 steps) on 16 vCPUs, summing to 65 min.", "r²SCAN single point, 8 runs (spin-polarised): from 6.0 min (16 atoms, 81 k-points, cell with vacuum) to 19 min (16 atoms, 540 k-points) on 16 vCPUs, summing to 97 min.", "r²SCAN single point, with its SCF unconverged (16 atoms, 567 k-points, spin-polarised): 26 min on 16 vCPUs (AMD EPYC).", "r²SCAN single point (16 atoms, 567 k-points, spin-polarised): 42 min on 32 vCPUs (AMD EPYC).", "Together these used 78 vCPU-hours.", "These runs were for 6 cuts of its faces together."]}}